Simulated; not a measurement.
{"formula": "YO", "space_group": "Fddd", "property": "orbital make-up of the electronic states", "method": {"name": "r²SCAN, with Löwdin's projections of the states", "program": "our DFT code", "known_error": "In our tests on 61 crystals, our DFT code and VASP agreed within 0.05 eV on a centre and 1 point on a share nine times in ten, but another choice of orbitals often changes a share by 10 to 60% of itself, and typically moves a centre by 0.1 eV, or by 0.3 for an early metal's d and 0.7 for a metal's p."}, "notes": ["Our DFT code projects the states on free atoms' orbitals, made orthogonal by Löwdin's method, and our own script averages over energy, so counts and shares are approximate.", "A shell's centre is the mean energy of the middle 80% of its filled states, over all its element's atoms, and its marks are the means around their 10% and 90% points. Its count includes its share of the bonds, so a formally empty shell has one too.", "What a shell has below the lowest energy that is counted, as in the 2s bands of N, O and F, is left out, so its count can be short.", "Energies are from the Fermi level, and states are counted down to −12 eV. A shell may have gaps between its marks, so its centre is a mean and needn't be a level. Weight in a distant band can pull a mark far out, and the centre too.", "Densities of states are of both spins, and are converged to about 5%, except beside narrow peaks and in dips. Those at the Fermi level are averaged over about 0.1 eV, so beside a steep edge they take in its tail.", "The rest of the states lies in shells that aren't named, such as most elements' outer s, or in no orbital, as between the atoms. Most metals' empty p shells aren't projected on, so their neighbours' counts and shares take in part of that weight.", "The d shell of Y is wide enough to take in part of the neighbours' states, so its weight in the filled states and at the Fermi level can be too high."], "caution": "The crystal's structure or ground state is in some doubt; see the notes after the results.", "structure": {"origin_choice": 2, "cell": {"a": 7.453, "b": 8.406, "c": 10.344}, "sites": [["Y", "16f", 0.125, 0.3338, 0.125], ["O", "16g", 0.125, 0.125, 0.2593]], "relaxed_in": "r²SCAN", "starting_structure": "a calculated one from the Alexandria database"}, "values": {"filled_shells": {"Y 4d": {"electrons_per_atom": 1.4, "centre_eV": -4.13, "lower_mark_eV": -6.5, "upper_mark_eV": -0.5}, "O 2p": {"electrons_per_atom": 4.9, "centre_eV": -5.55, "lower_mark_eV": -6.5, "upper_mark_eV": -4.6}}, "states_at_the_fermi_level_per_eV_per_atom": 0.13, "mean_states_per_eV_per_atom_in_ranges_from_the_fermi_level": {"−1.5 to 0 eV": 0.28, "−0.3 to 0 eV": 0.1, "0 to 0.3 eV": 0.33, "0 to 1.5 eV": 0.36}, "shares_at_the_fermi_level_percent": {"Y 4d": 73, "O 2p": 5, "the rest": 22}, "states_at_the_fermi_level_per_eV_per_atom_of_its_element": {"Y 4d": 0.19, "O 2p": 0.014}}, "ground_state": {"method": "r²SCAN", "program": "our DFT code", "energy_above_hull_meV_per_atom": 76, "magnetic_order": "none"}, "notes_on_the_results": {"notes": ["Within 1.5 eV of the Fermi level the density of states, per eV and atom and averaged over about 0.1 eV, is highest (0.68) at −0.60 eV. It stays above half of that from −0.88 to −0.48 eV. Within 1.5 eV of the Fermi level it is lowest (0.092) at −0.10 eV.", "The remaining notes are on the crystal's structure and ground state.", "The ground state's bands, in r²SCAN, touch or overlap only slightly, and that functional can close a real gap."]}, "run_times": {"this_property": ["Our DFT code, r²SCAN single point with density of states (8 atoms, 7×7×7 k-mesh, 14×14×14 k-mesh for the density of states): 15 s on 16 vCPUs (AMD EPYC)."]}}